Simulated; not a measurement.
{"formula": "C12H13NOS", "space_group": "P2_1", "property": "effective masses", "method": {"name": "r²SCAN+rVV10 without spin–orbit coupling or phonons, as the bare bands' conductivity masses, averaged over each edge's carriers at 300 K", "program": "The DFT code and BoltzTraP2 26.3.1"}, "notes": ["A carrier's mass is the harmonic mean over directions.", "The distance to the next band is the least at one k-point, among the states within 0.1 eV of the edge.", "A density-of-states mass gives the effective density of states at 300 K, and can lie under the conductivity mass where a band isn't parabolic.", "Values are capped at 50 mₑ. A heavier mass is only rough, and the interpolation's noise can make it far too light.", "Coordinates of k are in the reciprocal axes of the conventional cell.", "The remaining notes are on the crystal's structure and ground state.", "In a crystal of molecules, the gap in r²SCAN+rVV10 was typically 35 to 45% narrower than by G₀W₀ in our tests."], "caution": "Some of these results are doubtful; see the notes after them.", "values": {"electron_mass_mₑ": 11, "electron_masses_by_direction_mₑ": {"along b": 5.7, "at 2° from a": 11, "at 2° from the normal to the ab plane": "over 50"}, "electron_density_of_states_mass_mₑ": 7.7, "effective_density_of_conduction_states_at_300_K_per_cm3": 5.3e+20, "conduction_bottom_at": "zone-boundary point k = (0.5, 0, 0)", "distance_to_the_next_conduction_band_eV": 0.1, "hole_mass_mₑ": "over 50", "hole_masses_by_direction_mₑ": {"at 6° from [10−1]": "over 50", "along b": "over 50", "at 9° from [101]": "over 50"}, "hole_density_of_states_mass_mₑ": 26, "effective_density_of_valence_states_at_300_K_per_cm3": 3.3e+21, "valence_top_at": "zone-boundary point k = (0.5, 0, −0.5)", "distance_to_the_next_valence_band_eV": 0.0}, "structure": {"cell": {"a": 8.204, "b": 6.132, "c": 10.716, "beta": 102.77}, "sites": [["C", "2a", 0.0385, 0, 0.257], ["C", "2a", 0.0494, 0.7993, 0.1979], ["C", "2a", 0.0743, 0.2547, 0.9115], ["C", "2a", 0.0871, 0.6498, 0.7899], ["C", "2a", 0.0976, 0.0335, 0.4927], ["C", "2a", 0.1841, 0.638, 0.2493], ["C", "2a", 0.2017, 0.4021, 0.9581], ["C", "2a", 0.2094, 0.6037, 0.8992], ["C", "2a", 0.2468, 0.0761, 0.5989], ["C", "2a", 0.3129, 0.117, 0.3922], ["C", "2a", 0.3422, 0.7666, 0.9539], ["C", "2a", 0.3767, 0.1683, 0.5317], ["H", "2a", 0.0703, 0.1004, 0.9603], ["H", "2a", 0.088, 0.8029, 0.7395], ["H", "2a", 0.155, 0.4803, 0.2034], ["H", "2a", 0.1985, 0.6154, 0.3523], ["H", "2a", 0.2133, 0.1831, 0.6706], ["H", "2a", 0.2882, -0.0815, 0.6431], ["H", "2a", 0.3043, 0.6921, 0.2321], ["H", "2a", 0.2953, 0.3599, 0.043], ["H", "2a", 0.3071, 0.8621, 1.0304], ["H", "2a", 0.385, 0.3458, 0.5423], ["H", "2a", 0.3633, 0.8814, 0.8812], ["H", "2a", 0.4603, 0.6858, -0.0046], ["H", "2a", 0.502, 0.103, 0.5664], ["O", "2a", 0.0433, 0.4856, 0.5018], ["N", "2a", 0.1511, 0.0497, 0.3759], ["S", "2a", 0.4186, 0.1413, 0.2793]], "relaxed_in": "r²SCAN+rVV10", "starting_structure": "a measured one from the Crystallography Open Database"}, "ground_state": {"method": "r²SCAN+rVV10", "program": "dft", "energy_above_hull_meV_per_atom": 144, "magnetic_order": "none"}, "notes_on_the_results": {"notes": ["Electrons, whose edge lies at the zone-boundary point k = (0.5, 0, 0): 5.73 mₑ along b, 11.4 at 2° from a and 170 at 2° from the normal to the ab plane, with a harmonic mean of 11.2. Their density-of-states mass, with all bands and valleys, is 7.65 mₑ. At the edge's own wavevector, the next band lies 0.43 eV higher. Among the states within 0.1 eV of the edge, that vertical distance falls to about 0.10 eV.", "The valence band comes within 0.02 eV of its top at the zone-boundary point k = (0.5, 0, 0) too.", "Holes, whose edge lies at the zone-boundary point k = (0.5, 0, −0.5): 56 mₑ at 6° from [10−1], 87 along b and 160 at 9° from [101], with a harmonic mean of 85. Their band comes within 0.02 eV of that edge at the zone-boundary point k = (0.5, 0, 0), where the gap counts as direct. Their density-of-states mass, with all bands and valleys, is 26.0 mₑ. At the edge's own wavevector, the next band lies 0.04 eV lower. Among the states within 0.1 eV of the edge, that vertical distance falls to zero.", "A check of the slopes at some points suggests that the interpolation makes the holes about 7% too light.", "The remaining notes are on the crystal's structure and ground state.", "Its volume ends 10% smaller and its cell's b ends 7% shorter than in the measured structure from which it began. The calculation leaves out thermal and zero-point expansion."], "on_the_method": {"known_error": "We have no test on crystals of molecules or on bands as narrow as its electrons' and holes', whose masses depend strongly on the functional, and whose real carriers often hop as small polarons."}}, "run_times": {"this_property": ["r²SCAN+rVV10 single point with band energies, 5 runs (56 atoms, 24 k-points): from 11 s (bands at 33 k-points) to 1.7 min (bands at 320 k-points) on 16 vCPUs, summing to 3.9 min.", "BoltzTraP2, band interpolation and Boltzmann transport (56 atoms, 6 bands, 168 irreducible k-points): 3 s on 4 vCPUs (AMD EPYC).", "Together these used 63 vCPU-minutes."]}}